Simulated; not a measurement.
{"formula": "Sr2PdZn5", "space_group": "Cmcm", "property": "orbital make-up of the electronic states", "method": {"name": "r²SCAN, with Löwdin's projections of the states", "program": "our DFT code", "known_error": "In our tests on 61 crystals, our DFT code and VASP agreed within 0.05 eV on a centre and 1 point on a share nine times in ten, but another choice of orbitals often changes a share by 10 to 60% of itself, and typically moves a centre by 0.1 eV, or by 0.3 for an early metal's d and 0.7 for a metal's p."}, "notes": ["Our DFT code projects the states on free atoms' orbitals, made orthogonal by Löwdin's method, and our own script averages over energy, so counts and shares are approximate.", "A shell's centre is the mean energy of the middle 80% of its filled states, over all its element's atoms, and its marks are the means around their 10% and 90% points. Its count includes its share of the bonds, so a formally empty shell has one too.", "In our tests against measurement (in arXiv:1505.05245 and arXiv:2007.11150), r²SCAN put the d states of Zn and Cd 1.6 to 3.2 eV too high.", "Energies are from the Fermi level, and states are counted down to −12 eV, or −17 for Zn 3d. A shell may have gaps between its marks, so its centre is a mean and needn't be a level. Weight in a distant band can pull a mark far out, and the centre too.", "Densities of states are of both spins, and are converged to about 5%, except beside narrow peaks and in dips. Those at the Fermi level are averaged over about 0.1 eV, so beside a steep edge they take in its tail.", "The empty d shell of Sr is projected on for the shares, and not for the counts.", "The d shell of Sr is wide enough to take in part of the neighbours' states, so its weight at the Fermi level can be too high."], "caution": "Some of these results are doubtful; see the notes after them.", "structure": {"cell": {"a": 4.5, "b": 16.44, "c": 9.14}, "sites": [["Sr", "4a", 0, 0, 0], ["Sr", "4c", 0, 0.1969, 0.25], ["Pd", "4c", 0, 0.5617, 0.25], ["Zn", "4c", 0, 0.404, 0.25], ["Zn", "8f", 0, 0.1853, 0.6126], ["Zn", "8f", 0, 0.3455, 0.5148]], "relaxed_in": "r²SCAN", "starting_structure": "a calculated one from the Alexandria database"}, "values": {"filled_shells": {"Pd 4d": {"electrons_per_atom": 9.7, "centre_eV": -2.75, "lower_mark_eV": -3.4, "upper_mark_eV": -2.2}, "Zn 3d": {"electrons_per_atom": 10.0, "centre_eV": -7.41, "lower_mark_eV": -7.9, "upper_mark_eV": -7.0}}, "states_at_the_fermi_level_per_eV_per_atom": 0.47, "mean_states_per_eV_per_atom_in_ranges_from_the_fermi_level": {"−1.5 to 0 eV": 0.37, "−0.3 to 0 eV": 0.39, "0 to 0.3 eV": 0.48, "0 to 1.5 eV": 0.46}, "shares_at_the_fermi_level_percent": {"Sr 4d": 36, "Pd 4d": 4, "Zn 3d": 1, "the rest": 59}, "states_at_the_fermi_level_per_eV_per_atom_of_its_element": {"Sr 4d": 0.69, "Pd 4d": 0.14, "Zn 3d": 0.006}}, "ground_state": {"method": "r²SCAN", "program": "our DFT code", "energy_above_hull_meV_per_atom": 50, "magnetic_order": "none"}, "notes_on_the_results": {"notes": ["Within 1.5 eV of the Fermi level the density of states, per eV and atom and averaged over about 0.1 eV, is highest (0.50) at +0.60 eV. Within 1.5 eV of the Fermi level it is lowest (0.24) at −1.35 eV.", "The rest of the states lies in shells that aren't named, such as most elements' outer s, or in no orbital, as between the atoms. At the Fermi level it is so large that the named shells are a poor description. Most metals' empty p shells aren't projected on, so their neighbours' counts and shares take in part of that weight."]}, "run_times": {"this_property": ["Our DFT code, r²SCAN single point with density of states, 2 runs (16 atoms, 256 k-points, 1,800-point k-mesh for the density of states): 82 s to 1.9 min each on 16 vCPUs (AMD EPYC).", "Of these, the runs added for the analysis of the shells (methods run: r²SCAN) used 31 vCPU-minutes.", "Of these, the runs added for the analysis of the Fermi level (methods run: r²SCAN) used 22 vCPU-minutes.", "A calculation may also rest on runs that weren't added for it."]}}